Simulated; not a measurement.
{"formula": "MgCo6AsP3", "space_group": "Amm2", "property": "relaxed structure and formation energy", "method": {"name": "r²SCAN", "program": "dft", "known_error": "On magnetic metals in our tests, it missed measured formation enthalpies by 0.08 eV per atom and volumes by 2% on average. Its competing phases and elements may have used any of our builds. Put on one zero, their energies agreed within 0.13 meV per atom in nine of ten, but about one magnetic run in fifty ended in another state."}, "notes": ["A learned potential took the relaxation's first steps, and DFT finished it. No distortion of lower symmetry was looked for, except any that an order of spins or orbitals brings, so the crystal may be unstable against one.", "The hull is built from a list of measured and predicted phases of these elements, in the same method. Most of those were relaxed by a learned potential and then loosely by DFT, which in a few left the potential's cell as it was.", "In our tests the cohesive energies of 22 transition metals missed by 0.4 eV per atom on average, and a compound carries its elements' errors in proportion.", "The states at the Fermi level are averaged over about 0.1 eV.", "A label such as Co1 counts that element's sites, in the structure's order.", "Our list of phases has no other structure of this formula, so none was compared.", "r²SCAN puts the magnetic metals Cr, Fe and Co too low in energy beside many of their compounds, so one that has been made can seem unstable, most of all where that element is among its competing phases. In our tests, the formation energies of CoSb, Co₂P, Zr₂Co, HfCo₂, FeGe, FeSi and Cr₃Si lay about 0.1 to 0.2 eV per atom above measured ones, but those of Pt's alloys with Cr or Fe (CrPt₃, FePt, FePt₃ and Fe₃Pt) lay about as far below.", "r²SCAN can give a metal moments that are too large, or that the real one lacks, and can choose the wrong order."], "caution": "Some of these results are doubtful; see the notes after them.", "structure": {"cell": {"a": 3.382, "b": 6.624, "c": 11.328}, "sites": [["Mg", "2a", 0, 0, 0], ["Co", "2a", 0, 0, 0.4733], ["Co", "2b", 0.5, 0, 0.8106], ["Co", "4d", 0, 0.2067, 0.2816], ["Co", "4e", 0.5, 0.1917, 0.6071], ["As", "2b", 0.5, 0, 0.1919], ["P", "2a", 0, 0, 0.6758], ["P", "4e", 0.5, 0.2222, 0.4166]], "relaxed_in": "r²SCAN", "before_relaxation": {"source": "a calculated one from the Open Quantum Materials Database", "space_group": "Amm2", "cell": {"a": 3.374, "b": 6.654, "c": 11.402}, "sites": [["Mg", "2a", 0, 0, 0], ["Co", "2a", 0, 0, 0.472], ["Co", "2b", 0.5, 0, 0.8107], ["Co", "4d", 0, 0.2084, 0.2812], ["Co", "4e", 0.5, 0.1926, 0.6058], ["As", "2b", 0.5, 0, 0.1935], ["P", "2a", 0, 0, 0.6749], ["P", "4e", 0.5, 0.2195, 0.4149]]}}, "values": {"formation_energy_eV_per_atom": -0.452, "energy_above_hull_meV_per_atom": 49, "cohesive_energy_eV_per_atom": 4.37, "band_gap_eV": 0.0, "states_at_fermi_level_per_eV_per_atom": 0.4, "unenhanced_sommerfeld_coefficient_mJ_per_K2_per_mol_of_atoms": 0.95, "density_g_per_cm3": 7.14, "volume_Å3_per_atom": 11.54, "magnetic_order": "ferromagnetic", "kind_of_order_is_decided_in_this_method": false, "net_moment_μB_per_formula_unit": 2.28, "dimensions_of_bonding": 3, "is_polar": true, "nearest_neighbours_Å": {"Co–P": 2.17, "Co–As": 2.26, "Mg–P": 2.67}, "neighbours": {"Mg": "4 P at 2.67 Å, 2 Co at 2.73 Å and 2 As at 2.75 Å [MgP₄As₂ trigonal prism]", "Co1": "5 P (1 at 2.29 and 4 at 2.33 Å) and 6 Co (2 at 2.57 and 4 at 2.60 Å)", "Co2": "4 P (2 at 2.20 and 2 at 2.28 Å), 6 Co (4 at 2.60 and 2 at 2.63 Å) and 2 Mg at 2.73 Å [CoP₄ tetrahedron, angles 96 to 114°]", "Co3": "3 P at 2.28 Å, 2 As at 2.40 Å and 6 Co at 2.57 to 2.74 Å", "Co4": "3 P (1 at 2.17 and 2 at 2.25 Å), 1 As at 2.26 Å and 6 Co at 2.54 to 2.69 Å [CoP₃As tetrahedron, angles 97 to 113°]", "As": "6 Co (2 at 2.26 and 4 at 2.40 Å) and 2 Mg at 2.75 Å", "P1": "9 Co (4 at 2.25, 4 at 2.28 and 1 at 2.29 Å)", "P2": "6 Co at 2.17 to 2.33 Å and 2 Mg at 2.67 Å"}, "shortest_distances_of_other_pairs_Å": {"Mg–Mg": 3.38}, "lowest_mixture_of_other_formulas": [{"formula": "Co2P", "space_group": "Fm-3m", "share_of_atoms": 0.75, "formation_energy_eV_per_atom": -0.455, "structure_is_by_analogy": true}, {"formula": "Mg3As2", "space_group": "Ia-3", "share_of_atoms": 0.142, "formation_energy_eV_per_atom": -0.794, "structure_is_from": "the Materials Project"}, {"formula": "MgCo6P4", "space_group": "P-6m2", "share_of_atoms": 0.062, "formation_energy_eV_per_atom": -0.538, "structure_is_from": "the Materials Project"}, {"formula": "CoAs3", "space_group": "Im-3", "share_of_atoms": 0.045, "formation_energy_eV_per_atom": -0.285, "structure_is_from": "the Materials Project"}], "energy_above_that_mixture_meV_per_atom": 49}, "notes_on_the_results": {"notes": ["Through its 2 As and 4 P, Mg shares faces with 2 Mg, edges with 12 Co, and corners with 12 Co. Through its 0 to 2 As and 3 to 5 P, each Co shares edges with 2 Mg and 6 to 8 Co, and corners with 0 to 4 Mg and 12 to 14 Co (Co–P/As–Co 96 to 142°).", "The formation energy is relative to hcp Mg, ferromagnetic fcc Co (lower in r²SCAN than its usual form), black As (not its usual form) and black P (measured enthalpies usually start from red P or else from white P, which lies higher).", "The Co₂P in the mixture lies 50 meV per atom below a measured form, which is in space group Pnma (COD 9009202).", "The magnetic order is undecided, since the lowest states are too close to rank with confidence."]}, "run_times": {"relaxation_and_ground_state": ["The learned potential PET-OMat, first guess at the structure, which DFT may not use (11 atoms): 18 s on 4 vCPUs (AMD EPYC).", "r²SCAN single point, 9 runs (11 atoms): from 18 s (64 k-points, spin-polarised) to 54 s (360 k-points, spin-polarised, light settings) on 4 vCPUs (AMD EPYC), summing to 6.0 min.", "r²SCAN single point, 19 runs (spin-polarised): from 20 s (22 atoms, 180 k-points, light settings) to 67 s (22 atoms, 384 k-points) on 16 vCPUs (AMD EPYC), summing to 11 min.", "r²SCAN relaxation, 3 runs (spin-polarised): from 26 s (11 atoms, 324 k-points, 6 steps) to 52 s (22 atoms, 144 k-points, 5 steps) on 16 vCPUs (AMD EPYC), summing to 2.1 min.", "r²SCAN single point (11 atoms, 360 k-points, spin-polarised, light settings): 2.5 min on 4 vCPUs (AMD EPYC).", "r²SCAN single point (11 atoms, 360 k-points, spin-polarised, light settings): 3.0 min on 16 vCPUs (AMD EPYC).", "r²SCAN single point with band energies (11 atoms, 768 k-points, bands at 292 k-points, spin-polarised): 50 s on 16 vCPUs (AMD EPYC).", "Together these used 5.0 vCPU-hours."]}}